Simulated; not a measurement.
{"formula": "BaGa4Se7", "space_group": "Pc", "property": "relaxed structure and ground state", "method": {"name": "r²SCANh", "program": "dft", "in_general": "The crystal is relaxed with density functional theory in a plane-wave PAW code, using r²SCANh, a hybrid of r²SCAN with a tenth of exact exchange, with spin. DFT starts from a learned potential's guess (PET-MAD or PET-OMat) where that lies near the starting structure, and from the starting structure too where the guess goes far. A few collinear magnetic orders are tried wherever a moment survives, and the relaxation keeps the starting symmetry unless such an order lowers it. All this is at 0 K, for perfectly ordered crystals, without zero-point energy, spin–orbit coupling, a Hubbard U or long-range dispersion forces. Here r²SCAN relaxes each crystal first and searches its magnetic orders. r²SCANh then relaxes it again on a coarser k-mesh, and its energy is corrected to the usual mesh by the change that r²SCAN shows between the two. That leaves an error of about 2 meV per atom in an insulator, and up to 20 in a metal. Where both functionals give a crystal no moments and a gap of over 0.15 eV, and r²SCAN shows that the coarser mesh displaces its structure, that is corrected in the same way."}, "values": {"volume_Å3_per_atom": 26.82, "density_g_per_cm3": 5.0, "formation_energy_eV_per_atom": -1.076, "band_gap_eV": 2.68, "least_direct_gap_eV": 2.68, "magnetic_order": "none"}, "structure": {"cell": {"a": 7.68, "b": 6.572, "c": 14.862, "beta": 120.91}, "sites": [["Ba", "2a", 0, 0.1357, 0], ["Ga", "2a", 0.0741, 0.3535, 0.3188], ["Ga", "2a", 0.3308, 0.1272, 0.8239], ["Ga", "2a", 0.5549, 0.3458, 0.3038], ["Ga", "2a", 0.5659, 0.4795, 0.0448], ["Se", "2a", 0.237, 0.4084, 0.5018], ["Se", "2a", 0.2375, 0.4687, 0.7386], ["Se", "2a", 0.4649, 0.02, 0.2249], ["Se", "2a", 0.5644, 0.1267, 0.0075], ["Se", "2a", 0.7453, 0.4694, 0.7379], ["Se", "2a", 0.777, 0.3628, 0.4884], ["Se", "2a", 1.0028, -0.006, 0.772]], "relaxed_in": "r²SCANh", "starting_structure": "a measured one from the Crystallography Open Database", "before_relaxation": {"space_group": "Pc", "cell": {"a": 7.625, "b": 6.511, "c": 14.702, "beta": 121.24}, "sites": [["Ba", "2a", 0, 0.1465, 0], ["Ga", "2a", 0.0712, 0.3417, 0.3184], ["Ga", "2a", 0.3265, 0.1368, 0.8212], ["Ga", "2a", 0.5567, 0.3341, 0.3055], ["Ga", "2a", 0.5639, 0.4928, 0.0464], ["Se", "2a", 0.2354, 0.3901, 0.5042], ["Se", "2a", 0.2345, 0.4822, 0.7367], ["Se", "2a", 0.4666, 0.008, 0.2231], ["Se", "2a", 0.558, 0.1367, 0.0075], ["Se", "2a", 0.747, 0.4693, 0.7423], ["Se", "2a", 0.7815, 0.3494, 0.4932], ["Se", "2a", 0.9936, 0.0052, 0.7657]]}}, "measured": ["Measured at 93 K: a = 7.625 Å, b = 6.511 Å, c = 14.702 Å and β = 121.24° (Yao et al., Inorganic Chemistry, 2010; COD 4316718). The relaxed volume is 3.1% larger. In the measured cell, the relaxed fractional coordinates put every atom within 0.13 Å of its measured place."], "notes_on_the_results": {"notes": ["Relaxed BaGa₄Se₇: space group Pc, 24 atoms in the primitive cell, 26.82 Å³ per atom, 5.00 g/cm³", "Neighbours: Ba has 12 Se at 3.40 to 4.28 Å [BaSe₁₂ anticuboctahedron; 1 more Se at 5.00 Å]. Ga1, Ga2, Ga3 and Ga4 have 4 Se at 2.37 to 2.50 Å [GaSe₄ tetrahedron, angles 99 to 126°]. Se1, Se3 and Se7 have 2 Ga at 2.37 to 2.39 Å (100 to 103° apart) and 2 Ba (1 at 3.50 to 3.52 and 1 at 4.01 to 4.17 Å). Se2 and Se5 have 3 Ga at 2.43 to 2.50 Å and 1 Ba at 4.00 Å. Se4 has 2 Ga at 2.37 and 2.38 Å (100° apart) and 1 Ba at 3.40 Å. Se6 has 2 Ga at 2.38 and 2.41 Å (102° apart) and 2 Ba at 3.66 and 3.68 Å. The shortest Ga–Ga distance is 3.64 Å.", "Formation energy: −1.076 eV per atom, from bcc Ba (space group Im-3m), α-Ga (space group Cmce) and trigonal Se (space group P3_121).", "Magnetism: no moments.", "r²SCAN had relaxed the crystal to 26.92 Å³ per atom.", "Band gap (r²SCANh): 2.68 eV, direct, at Γ. On this structure r²SCAN's gap is 2.13 eV, and direct."]}, "run_times": {"this_calculation": ["The learned potential PET-MAD, first guess at the structure, which DFT may not use (24 atoms): 13 s on 4 vCPUs (AMD EPYC).", "r²SCAN single point, 3 runs (24 atoms): from 22 s to 69 s (both of those: 64 k-points) on 16 vCPUs, summing to 2.0 min.", "r²SCAN single point (24 atoms, 8 k-points): 31 s on 4 vCPUs (Intel Xeon).", "r²SCAN relaxation (24 atoms, 18 k-points, 7 steps): 37 s on 16 vCPUs (AMD EPYC).", "r²SCANh relaxation (24 atoms, 8 k-points, 5 steps): 88 s on 16 vCPUs (AMD EPYC).", "r²SCAN single point with band energies (24 atoms, 18 k-points, bands at 66 k-points): 3.1 min on 16 vCPUs (Intel Xeon).", "r²SCAN single point with band energies (24 atoms, 18 k-points, bands at 5 k-points): 48 s on 4 vCPUs (Intel Xeon).", "r²SCANh single point with band energies (24 atoms, 18 k-points, bands at 2 k-points): 66 s on 32 vCPUs (AMD EPYC).", "Together these used 2.6 vCPU-hours."]}}